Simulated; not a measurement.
{"formula": "MgV5O10", "space_group": "P1", "property": "band gap and magnetic moments under pressure", "method": {"name": "r²SCAN+U (U = 1 eV on V), from cells of slightly less and more volume with the shape and atoms relaxed, at 0 K", "program": "dft", "known_error": "In our tests of r²SCAN on nine mostly stiff crystals without moments, the gap's dE/d ln V was on average 1.0 eV from the measured one and its dE/dP 7 meV per GPa, though a soft crystal's error per GPa can be many times that, and those tests say nothing of a magnet's slopes."}, "notes": ["The remaining notes are on the crystal's structure and ground state.", "In our tests on oxides, the gap in r²SCAN with a U missed measured ones by 0.5 eV on average, and was about as often too wide as too narrow.", "r²SCAN+U can choose the wrong magnetic order, or give one to a crystal that really has none."], "structure": {"cell": {"a": 5.267, "b": 5.523, "c": 7.22, "alpha": 78.64, "beta": 69.79, "gamma": 62.59}, "sites": [["Mg", "1a", 0, 0, 0], ["V", "1a", 0.1408, 0.5162, 0.8215], ["V", "1a", 0.4001, 0.0612, 0.2261], ["V", "1a", 0.5473, 0.557, 0.0556], ["V", "1a", 0.7141, 0.5426, 0.6037], ["V", "1a", 0.832, 0.0342, 0.4527], ["O", "1a", 0.0336, 0.2451, 0.4356], ["O", "1a", 0.2005, 0.8476, 0.2256], ["O", "1a", 0.3011, 0.2998, 0.0416], ["O", "1a", 0.3668, 0.7194, 0.8391], ["O", "1a", 0.5135, 0.3274, 0.625], ["O", "1a", 0.6008, 0.816, 0.4351], ["O", "1a", 0.6705, 0.2284, 0.2254], ["O", "1a", 0.7626, 0.771, 0.0335], ["O", "1a", 0.9016, 0.3361, 0.8277], ["O", "1a", 0.9427, 0.7607, 0.6206]], "relaxed_in": "r²SCAN+U (U = 1 eV on V)", "starting_structure": "a calculated one from the Materials Project"}, "values": {"gap_slope_with_pressure_meV_per_GPa": -19.3, "gap_slope_with_log_volume_eV": 2.69, "least_direct_gap_slope_with_log_volume_eV": 2.73, "log_moment_slope_with_log_volume": 0.29, "hydrostatic_bulk_modulus_GPa": 140}, "ground_state": {"method": "r²SCAN+U", "program": "dft", "energy_above_hull_meV_per_atom": 68, "band_gap_eV": 0.63, "magnetic_order": "ferromagnetic"}, "notes_on_the_results": {"notes": ["With 2% less and more volume (steps of 0.02 in ln V), and the shape and atoms relaxed, in the same magnetic order, the pressure changes by +2.93 and −2.65 GPa, which is a bulk modulus of 140 GPa. Each 1% of volume changes a by 0.50%, b by 0.49% and c by 0.26%, and the angles too.", "The r²SCAN+U gap changes by −54 meV when squeezed and by +53 meV when stretched, so dE/d ln V is 2.69 eV and dE/dP is −19.3 meV per GPa.", "The least direct gap changes by −55 meV when squeezed and by +55 meV when stretched, so its dE/d ln V is 2.73 eV and its dE/dP is −19.6 meV per GPa.", "The integral of the spin density's size, which is 0.50 μB per atom, changes by −0.56% when squeezed and by +0.61% when stretched, so d ln m/d ln V is 0.29. The net moment doesn't change."]}, "run_times": {"this_property": ["r²SCAN+U relaxation in a fixed cell, 9 runs (16 atoms, 245 k-points, spin-polarised): from 65 s (2 steps) to 3.7 min (8 steps) on 16 vCPUs (AMD EPYC), summing to 26 min.", "r²SCAN+U single point with band energies, 3 runs (16 atoms, 245 k-points, spin-polarised): from 48 s (bands at 96 k-points) to 56 s (bands at 98 k-points) on 16 vCPUs (AMD EPYC), summing to 2.6 min.", "Together these used 7.6 vCPU-hours."]}}